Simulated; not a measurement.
{"formula": "Rb4Tl3AgBr8", "space_group": "R-3m", "property": "Bader charges", "method": {"name": "r²SCAN+rVV10, with Bader's analysis of the density", "program": "our DFT code", "known_error": "In our tests on over 100 crystals, our DFT code's and VASP's mean charges of an element differed by 0.01 e in the median, and by about 0.3 e at most, in perchlorates, where our DFT code's match a calculation with all the electrons."}, "notes": ["A Bader charge is not an oxidation state: in a salt it's usually smaller, and in an alloy it also counts how the atoms share the space.", "Our own script averages the atoms' charges, and gives any maximum of the density on a bond between two like atoms of a non-metal or metalloid to those atoms.", "The values leave out spin–orbit coupling.", "The remaining notes are on the crystal's structure and ground state.", "r²SCAN+rVV10 puts Cu's and Ag's filled d levels too high, so such a compound's gap is typically 1 to 2 eV too narrow, and can close.", "With spin–orbit coupling a gap in r²SCAN+rVV10 is usually too narrow, so it needn't be nearer the real one than the gap without."], "structure": {"cell": {"a": 9.422, "c": 22.554}, "sites": [["Rb", "3a", 0, 0, 0], ["Rb", "9e", 0.5, 0, 0], ["Tl", "9d", 0.5, 0, 0.5], ["Ag", "3b", 0, 0, 0.5], ["Br", "6c", 0, 0, 0.2477], ["Br", "18h", 0.1544, 0.8456, 0.5748]], "relaxed_in": "r²SCAN+rVV10", "starting_structure": "a calculated one from the Alexandria database"}, "values": {"mean_charges_e": {"Rb": 0.83, "Tl": 0.66, "Ag": 0.56, "Br": -0.73}, "mean_basin_volumes_Å3": {"Rb": 29.2, "Tl": 33.0, "Ag": 23.2, "Br": 41.9}}, "ground_state": {"method": "r²SCAN+rVV10", "program": "our DFT code", "energy_above_hull_meV_per_atom": 53, "magnetic_order": "none"}, "notes_on_the_results": {"notes": ["The remaining notes are on the crystal's structure and ground state.", "The crystal's relaxation began in space group C2/m with 16 atoms in the primitive cell, and ended within 0.03 Å of the higher symmetry of space group R-3m."]}, "run_times": {"this_property": ["Our DFT code, r²SCAN+rVV10 single point with Bader charges (16 atoms, 4×4×4 k-mesh): 19 s on 16 vCPUs (Intel Xeon)."]}}